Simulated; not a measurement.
{"formula": "YAgW2O8", "space_group": "P2/c", "property": "spin–orbit splittings at the band edges", "method": {"name": "r²SCAN with spin–orbit coupling", "program": "dft", "known_error": "In our tests on 11 semiconductors with no atom heavier than tellurium, r²SCAN's split-off energies were typically 5% under the measured ones (in Carrier and Wei, arXiv:cond-mat/0403409), while its gaps are usually too narrow, and its spin splittings have had only one test against measurement (Sakano et al., arXiv:1205.3005)."}, "notes": ["The bands, and so the gap, were made self-consistent with spin–orbit coupling, with no atom moved.", "The crystal has an inversion, which with time reversal keeps every level twofold, so no band's spins are split.", "Coordinates of k are in the reciprocal axes of the conventional cell.", "The remaining notes are on the crystal's structure and ground state.", "r²SCAN puts Cu's and Ag's filled d levels too high, so such a compound's gap is typically 0.8 to 1.5 eV too narrow, and can close."], "structure": {"cell": {"a": 5.175, "b": 5.803, "c": 11.096, "beta": 113.39}, "sites": [["Ag", "2e", 0, 0.2076, 0.25], ["Y", "2f", 0.5, 0.7809, 0.25], ["W", "4g", 0.2597, 0.3188, 0.0094], ["O", "4g", 0.1349, 0.3917, 0.5932], ["O", "4g", 0.2492, 0.1105, 0.1241], ["O", "4g", 0.2879, 0.1309, 0.8873], ["O", "4g", 0.3814, 0.432, 0.3862]], "relaxed_in": "r²SCAN", "starting_structure": "a calculated one from the Materials Project"}, "values": {"r²SCAN_gap_without_the_coupling_eV": 2.23, "r²SCAN_gap_with_the_coupling_eV": 2.17, "valence_top_at": "zone-boundary point k = (0.5, 0.5, 0)", "conduction_bottom_at": "near k = (0.13, 0.5, −0.04)", "valence_spin_splitting_meV": 0, "valence_spin_splitting_coefficient_α_eV_Å": 0, "conduction_spin_splitting_meV": 0, "conduction_spin_splitting_coefficient_α_eV_Å": 0}, "ground_state": {"method": "r²SCAN", "program": "dft", "energy_above_hull_meV_per_atom": 24, "magnetic_order": "none"}, "notes_on_the_results": {"notes": ["Without the coupling, neither edge is a threefold level that lies clear of the other bands, so no split-off energy is given.", "The remaining notes are on the crystal's structure and ground state.", "The crystal lies 24 meV per atom above another structure of this formula, one from the Materials Project in space group C2/m."]}, "run_times": {"this_property": ["r²SCAN+SOC single point with band energies (24 atoms, 36 k-points, with a search for the band edges over many further k-points): 17 s on 16 vCPUs (AMD EPYC)."]}}